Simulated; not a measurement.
{"formula": "C17H14BFN2O2", "space_group": "P2_1", "property": "orbital make-up of the electronic states", "method": {"name": "r²SCAN+rVV10, with Löwdin's projections of the states", "program": "our DFT code", "known_error": "In our tests on 61 crystals, our DFT code and VASP agreed within 0.05 eV on a centre and 1 point on a share nine times in ten, but another choice of orbitals often changes a share by 10 to 60% of itself, and typically moves a centre by 0.1 eV, or by 0.3 for an early metal's d and 0.7 for a metal's p."}, "notes": ["Our DFT code projects the states on free atoms' orbitals, made orthogonal by Löwdin's method, and our own script averages over energy, so counts and shares are approximate.", "A shell's centre is the mean energy of the middle 80% of its filled states, over all its element's atoms, and its marks are the means around their 10% and 90% points. Its count includes its share of the bonds, so a formally empty shell has one too.", "Energies are from the valence-band top, and states are counted down to −12 eV. A shell may have gaps between its marks, so its centre is a mean and needn't be a level. Weight in a distant band can pull a mark far out, and the centre too.", "The shares of the highest filled and the lowest empty state are means over any states that are degenerate with them. Those within 0.3 eV can differ, since a flatter band nearby can outweigh that state.", "The rest of the states lies in shells that aren't named, such as most elements' outer s, or in no orbital, as between the atoms.", "The remaining notes are on the crystal's structure and ground state.", "In a crystal of molecules, the gap in r²SCAN+rVV10 was typically 35 to 45% narrower than by G₀W₀ in our tests."], "caution": "Some of these results are doubtful; see the notes after them.", "structure": {"cell": {"a": 11.593, "b": 5.583, "c": 12.158, "beta": 116.86}, "sites": [["C", "2a", -0.0013, 0, 0.3461], ["C", "2a", 0.0386, 0.7879, 0.413], ["C", "2a", 0.0886, 0.1452, 0.3318], ["C", "2a", 0.0942, 0.996, 0.0509], ["C", "2a", 0.1303, 0.9647, 0.9571], ["C", "2a", 0.1687, 0.7232, 0.4655], ["C", "2a", 0.2113, 0.7631, 0.9874], ["C", "2a", 0.2195, 0.0822, 0.382], ["C", "2a", 0.2218, 0.6741, 0.0989], ["C", "2a", 0.2579, 0.8683, 0.4497], ["C", "2a", 0.2883, 0.4745, 0.1746], ["C", "2a", 0.3321, 0.1878, 0.7255], ["C", "2a", 0.3416, 0.2837, 0.8349], ["C", "2a", 0.3828, 0.344, 0.1606], ["C", "2a", 0.4342, 0.1418, 0.2335], ["C", "2a", 0.4299, 0.4745, 0.8677], ["C", "2a", 0.4729, 0.4889, 0.7777], ["H", "2a", 0.0307, 0.1736, 0.5753], ["H", "2a", 0.0366, 0.1324, 0.0653], ["H", "2a", 0.0563, 0.309, 0.2786], ["H", "2a", 0.1025, 0.5514, 0.6946], ["H", "2a", 0.0999, 0.0767, 0.8764], ["H", "2a", 0.1461, 0.8047, 0.2157], ["H", "2a", 0.2, 0.5567, 0.5166], ["H", "2a", 0.2553, 0.6866, 0.934], ["H", "2a", 0.2746, 0.0416, 0.6694], ["H", "2a", 0.2906, 0.2203, 0.8847], ["H", "2a", 0.358, 0.8108, 0.4872], ["H", "2a", 0.4156, 0.398, 0.0943], ["H", "2a", 0.4217, 0.291, 0.6142], ["H", "2a", 0.463, 0.5872, 0.9485], ["B", "2a", 0.321, 0.2373, 0.3563], ["O", "2a", 0.252, 0.4204, 0.2592], ["O", "2a", 0.3982, 0.0762, 0.3166], ["N", "2a", 0.148, 0.8183, 0.1335], ["N", "2a", 0.4121, 0.3114, 0.693], ["F", "2a", 0.4114, 0.3603, 0.4615]], "relaxed_in": "r²SCAN+rVV10", "starting_structure": "a measured one from the Crystallography Open Database"}, "values": {"filled_shells": {"C 2p": {"electrons_per_atom": 2.8, "centre_eV": -4.96, "lower_mark_eV": -9.6, "upper_mark_eV": -1.1}, "H 1s": {"electrons_per_atom": 0.7, "centre_eV": -6.72, "lower_mark_eV": -10.3, "upper_mark_eV": -3.8}, "B 2p": {"electrons_per_atom": 1.2, "centre_eV": -6.39, "lower_mark_eV": -9.6, "upper_mark_eV": -2.2}, "O 2p": {"electrons_per_atom": 4.5, "centre_eV": -5.17, "lower_mark_eV": -9.7, "upper_mark_eV": -1.9}, "N 2p": {"electrons_per_atom": 3.5, "centre_eV": -6.5, "lower_mark_eV": -10.4, "upper_mark_eV": -1.7}, "F 2p": {"electrons_per_atom": 5.5, "centre_eV": -5.05, "lower_mark_eV": -7.5, "upper_mark_eV": -3.2}}, "shares_within_0.3_eV_of_the_valence_band_top_percent": {"C 2p": 95, "O 2p": 3, "the rest": 1}, "shares_within_0.3_eV_of_the_conduction_band_bottom_percent": {"C 2p": 74, "O 2p": 15, "N 2p": 7, "the rest": 3}, "shares_of_the_highest_filled_state_percent": {"C 2p": 95, "O 2p": 4, "the rest": 1}, "shares_of_the_lowest_empty_state_percent": {"C 2p": 74, "O 2p": 16, "N 2p": 7, "the rest": 3}}, "ground_state": {"method": "r²SCAN+rVV10", "program": "our DFT code", "energy_above_hull_meV_per_atom": 223, "magnetic_order": "none"}, "notes_on_the_results": {"notes": ["What a shell has below the lowest energy that is counted, as in the 2s bands of N, O and F, is left out, so its count can be short. That limit may run through a band here, so the marks and centres of H 1s and N 2p may depend on it."]}, "run_times": {"this_property": ["Our DFT code, r²SCAN+rVV10 single point with density of states (74 atoms, 45 k-points, 300-point k-mesh for the density of states): 7.7 min on 16 vCPUs (Intel Xeon)."]}}